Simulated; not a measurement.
{"formula": "NiS", "space_group": "R3m", "property": "relaxed structure and ground state", "method": {"name": "vdW-DF2", "program": "VASP 6.6.1", "in_general": "The crystal is relaxed with density functional theory in VASP, a plane-wave PAW code, using vdW-DF2, a nonlocal van der Waals functional, with spin. DFT starts from a learned potential's guess (PET-MAD or PET-OMat) where that lies near the starting structure, and from the starting structure too where the guess goes far. A few collinear magnetic orders are tried wherever a moment survives, and the relaxation keeps the starting symmetry unless such an order lowers it. All this is at 0 K, for perfectly ordered crystals, without zero-point energy, spin–orbit coupling or a Hubbard U. VASP gives the energies, forces and stresses, and our own optimiser moves the atoms and the cell, with the stress corrected for the finite cutoff."}, "values": {"volume_Å3_per_atom": 15.52, "density_g_per_cm3": 4.85, "formation_energy_eV_per_atom": -0.345, "band_gap_eV": 0.0, "magnetic_order": "none"}, "structure": {"cell": {"a": 9.919, "c": 3.28}, "sites": [["Ni", "9b", 0.0877, 0.9123, 0], ["S", "9b", 0.2213, 0.7787, 0.1338]], "relaxed_in": "vdW-DF2", "starting_structure": "a measured one from the Crystallography Open Database", "before_relaxation": {"space_group": "R3m", "cell": {"a": 9.607, "c": 3.143}, "sites": [["Ni", "9b", 0.0877, 0.9123, 0], ["S", "9b", 0.2211, 0.7789, 0.1421]]}}, "measured": ["Measured at an unlisted temperature: a = 9.607 Å and c = 3.143 Å (Grice and Ferguson, The Canadian Mineralogist 12, 248, 1974; COD 9004078). The relaxed volume is 11.2% larger. In the measured cell, the relaxed fractional coordinates put every atom within 0.02 Å of its measured place."], "notes_on_the_results": {"notes": ["Relaxed NiS: space group R3m, 6 atoms in the primitive cell, 15.52 Å³ per atom, 4.85 g/cm³", "Neighbours: Ni has 5 S (2 at 2.33, 1 at 2.34 and 2 at 2.48 Å) and 2 Ni at 2.61 Å. S has 5 Ni (2 at 2.33, 1 at 2.34 and 2 at 2.48 Å).", "Formation energy: −0.345 eV per atom, from ferromagnetic fcc Ni (space group Fm-3m) and orthorhombic S₈ (space group Fddd).", "Magnetism: no moments. No lower state came from starting with parallel or opposed spins.", "Band gap (vdW-DF2): none, so it is a metal. The density of states at the Fermi level, averaged over about 0.1 eV, is 0.63 per eV per atom."]}, "run_times": {"this_calculation": ["VASP, vdW-DF2 single point, 12 runs: from 40 s (6 atoms, 320 k-points, light settings) to 6.5 min (12 atoms, 160 k-points, spin-polarised, light settings) on 16 vCPUs, summing to 29 min.", "The learned potential PET-OMat, finite-difference Hessian to precondition DFT's relaxation (6 atoms): 9 s on 4 vCPUs (AMD EPYC).", "VASP, vdW-DF2 relaxation (6 atoms, 250 k-points, 5 steps): 3.6 min on 16 vCPUs (AMD EPYC).", "VASP, vdW-DF2 single point with band energies (6 atoms, 512 k-points, bands at 184 k-points): 1.8 min on 16 vCPUs (AMD EPYC).", "Together these used 9.1 vCPU-hours."]}}